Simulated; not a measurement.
{"formula": "C16H12ClFO2S", "space_group": "P-1", "property": "relaxed structure and formation energy", "method": {"name": "r²SCAN+rVV10", "program": "dft", "known_error": "On molecular and organic crystals with hydrogen in our tests, none with a Hubbard U, it put 14 formation energies 0.1 eV per atom below their measured enthalpies, and made volumes 5% too small, on average. Its competing phases and elements may have used any of our builds. Put on one zero, their energies agreed within 0.13 meV per atom in nine of ten, but about one magnetic run in fifty ended in another state."}, "notes": ["The hull is built from a list of measured and predicted phases of these elements, in the same method. Most of those were relaxed by a learned potential and then loosely by DFT, which in a few left the potential's cell as it was.", "The formation energy leaves out zero-point energy, which matters with so much hydrogen.", "The cohesive energy is relative to free atoms, and not to free molecules.", "An organic compound can lie far above the hull and still keep, since its bonds change only over high barriers.", "The groups are judged by their atoms' distances, and leave out bonds to metals.", "A label such as C1 counts that element's sites, in the structure's order.", "Our list of phases has no other structure of this formula, so none was compared.", "In a crystal of molecules, the gap in r²SCAN+rVV10 was typically 35 to 45% narrower than by G₀W₀ in our tests."], "structure": {"cell": {"a": 7.305, "b": 9.693, "c": 10.655, "alpha": 107.59, "beta": 88.97, "gamma": 110.58}, "sites": [["C", "2i", -0.0012, 0.2808, 0.069], ["C", "2i", 0.0275, 0.8023, 0.3577], ["C", "2i", 0.0262, 0.2514, 0.2804], ["C", "2i", 0.0493, 0.8134, 0.8513], ["C", "2i", 0.1236, 0.4348, 0.1143], ["C", "2i", 0.1525, 0.4069, 0.3306], ["C", "2i", 0.2023, 0.4973, 0.2452], ["C", "2i", 0.2328, 0.4757, 0.4677], ["C", "2i", 0.2483, 0.4179, 0.5686], ["C", "2i", 0.3431, 0.5487, 0.6839], ["C", "2i", 0.3812, 0.6786, 0.6419], ["C", "2i", 0.4006, 0.5696, 0.8148], ["C", "2i", 0.4641, 0.15, 0.1504], ["C", "2i", 0.4773, 0.8311, 0.7199], ["C", "2i", 0.4939, 0.0371, 0.3322], ["C", "2i", 0.4957, 0.7216, 0.8944], ["H", "2i", 0.0163, 0.82, 0.6553], ["H", "2i", 0.0053, 0.2884, 0.7378], ["H", "2i", 0.072, 0.9165, 0.3448], ["H", "2i", 0.1413, 0.7964, 0.4188], ["H", "2i", 0.147, 0.9336, 0.8905], ["H", "2i", 0.1621, 0.5032, 0.0473], ["H", "2i", 0.3075, 0.6153, 0.2812], ["H", "2i", 0.378, 0.4728, 0.8514], ["H", "2i", 0.3694, 0.9837, 0.661], ["H", "2i", 0.3879, 0.9295, 0.2669], ["H", "2i", 0.3874, 0.0341, 0.0836], ["H", "2i", 0.4462, 0.0612, 0.4317], ["O", "2i", 0.311, 0.6347, 0.5124], ["O", "2i", 0.3418, 0.2176, 0.6487], ["S", "2i", 0.1918, 0.2221, 0.558], ["Cl", "2i", 0.4302, 0.2449, 0.941], ["F", "2i", 0.0791, 0.7803, 0.0583]], "relaxed_in": "r²SCAN+rVV10", "before_relaxation": {"source": "a measured one from the Crystallography Open Database", "space_group": "P-1", "cell": {"a": 7.537, "b": 9.739, "c": 10.798, "alpha": 106.9, "beta": 90.61, "gamma": 110.6}, "sites": [["C", "2i", 0.0021, 0.2822, 0.0742], ["C", "2i", 0.0173, 0.7955, 0.3545], ["C", "2i", 0.0239, 0.2537, 0.2832], ["C", "2i", 0.0504, 0.8094, 0.8471], ["C", "2i", 0.1285, 0.4327, 0.1183], ["C", "2i", 0.1536, 0.4059, 0.3325], ["C", "2i", 0.2062, 0.4944, 0.248], ["C", "2i", 0.2338, 0.4746, 0.4698], ["C", "2i", 0.2492, 0.418, 0.5696], ["C", "2i", 0.344, 0.5489, 0.684], ["C", "2i", 0.3815, 0.6776, 0.6422], ["C", "2i", 0.4014, 0.5699, 0.8138], ["C", "2i", 0.4665, 0.152, 0.1523], ["C", "2i", 0.4763, 0.8294, 0.7192], ["C", "2i", 0.4912, 0.0385, 0.3332], ["C", "2i", 0.4945, 0.7203, 0.8924], ["H", "2i", 0.0137, 0.8072, 0.6601], ["H", "2i", 0.0186, 0.2847, 0.7309], ["H", "2i", 0.0665, 0.8976, 0.3424], ["H", "2i", 0.1164, 0.7836, 0.4052], ["H", "2i", 0.1359, 0.9139, 0.8813], ["H", "2i", 0.1618, 0.4931, 0.061], ["H", "2i", 0.296, 0.5977, 0.2799], ["H", "2i", 0.3776, 0.485, 0.8462], ["H", "2i", 0.3886, 0.9772, 0.6572], ["H", "2i", 0.3958, 0.9445, 0.2728], ["H", "2i", 0.4, 0.051, 0.0939], ["H", "2i", 0.445, 0.0617, 0.4185], ["O", "2i", 0.3121, 0.6337, 0.5128], ["O", "2i", 0.3353, 0.2154, 0.6475], ["S", "2i", 0.1874, 0.2227, 0.5604], ["Cl", "2i", 0.4312, 0.2455, 0.9443], ["F", "2i", 0.0747, 0.7781, 0.0527]]}}, "values": {"formation_energy_eV_per_atom": -0.167, "energy_above_hull_meV_per_atom": 245, "cohesive_energy_eV_per_atom": 5.09, "band_gap_eV": 2.94, "gap_is_direct": false, "least_direct_gap_eV": 2.98, "density_g_per_cm3": 1.6, "volume_Å3_per_atom": 10.15, "magnetic_order": "none", "covalent_groups_of_non_metals_per_formula_unit": {"C16H12ClFO2S": 1}, "dimensions_of_bonding": 0, "is_polar": false, "nearest_neighbours_Å": {"C–H": 1.08, "C–F": 1.35, "C–O": 1.37, "C–C": 1.38, "O–S": 1.49, "C–Cl": 1.74}, "neighbours": {"C1": "1 F at 1.35 Å and 2 C at 1.38 Å", "C2": "3 H at 1.09 Å and 1 S at 1.80 Å", "C3, C4, C5, C7, C12 and C13": "1 H at 1.08 Å and 2 C at 1.38 to 1.41 Å (C–C–C 116 to 121°)", "C6, C10 and C14": "3 C at 1.38 to 1.49 Å", "C8 and C11": "1 O at 1.37 Å and 2 C at 1.38 to 1.45 Å", "C9": "2 C at 1.38 and 1.44 Å (107° apart) and 1 S at 1.76 Å", "C15": "3 H at 1.09 Å and 1 C at 1.49 Å", "C16": "2 C at 1.39 and 1.40 Å (123° apart) and 1 Cl at 1.74 Å", "H1, H2, H3, H4, H5, H6, H7, H8, H9, H10, H11 and H12": "1 C at 1.08 to 1.09 Å", "O1": "2 C at 1.37 Å (107° apart)", "O2": "1 S at 1.49 Å", "S": "1 O at 1.49 Å and 2 C at 1.76 and 1.80 Å", "Cl": "1 C at 1.74 Å", "F": "1 C at 1.35 Å"}, "lowest_mixture_of_other_formulas": [{"formula": "C", "share_of_atoms": 0.439}, {"formula": "CH4", "space_group": "I-43m", "share_of_atoms": 0.227, "formation_energy_eV_per_atom": -0.258, "structure_is_from": "the Materials Project"}, {"formula": "(H3O)Cl", "space_group": "R3m", "share_of_atoms": 0.151, "formation_energy_eV_per_atom": -0.969, "structure_is_from": "the Materials Project"}, {"formula": "(H3O)F", "space_group": "Pnma", "share_of_atoms": 0.151, "formation_energy_eV_per_atom": -1.363, "structure_is_from": "the Materials Project"}, {"formula": "S", "share_of_atoms": 0.03}], "energy_above_that_mixture_meV_per_atom": 245}, "measured": ["Measured at 173 K: a = 7.537 Å, b = 9.739 Å, c = 10.798 Å, α = 106.90°, β = 90.61° and γ = 110.60° (Choi et al., Acta Crystallographica E, 2013; COD 2238096). The relaxed volume is 4.9% smaller. In the measured cell, the relaxed fractional coordinates put every atom but H within 0.09 Å of its measured place, and every H within 0.22 Å. A measured place of H is often rough, above all where it was found with X-rays, which hardly see H and put it too near the atom that it is bonded to."], "notes_on_the_results": {"notes": ["DFT reaches this structure both by itself and after a learned potential has taken the relaxation's first steps. No distortion of lower symmetry was looked for, except any that an order of spins or orbitals brings, so the crystal may be unstable against one.", "The strongest bonds, judged by their lengths, form separate C₁₆H₁₂O₂SClF groups, and the shortest contact between those is H–O at 2.39 Å. Between atoms other than H it is O–Cl at 3.10 Å.", "The formation energy is relative to graphite, H₂ molecules, O₂ molecules, orthorhombic S₈, Cl₂ molecules and F₂ molecules.", "No moments survive from a start with parallel spins.", "The band gap is indirect, from the zone-boundary point k = (0.5, 0, −0.5) to the zone-boundary point k = (0, 0.5, 0). The least direct gap lies at a point near k = (−0.39, 0.35, 0.06). Here k is in the reciprocal axes of the conventional cell."]}, "run_times": {"relaxation_and_ground_state": ["The learned potential PET-MAD, first guess at the structure, which DFT may not use (66 atoms): 58 s on 4 vCPUs (AMD EPYC).", "r²SCAN+rVV10 single point, 2 runs (66 atoms, 18 k-points, spin-polarised): 15 to 16 s each on 16 vCPUs (AMD EPYC).", "r²SCAN+rVV10 relaxation, 5 runs (66 atoms): from 14 s (12 k-points, 3 steps) to 67 s (18 k-points, 16 steps) on 16 vCPUs (Intel Xeon), summing to 3.1 min.", "r²SCAN+rVV10 single point with band energies, 3 runs (66 atoms, 18 k-points): from 18 s (bands at 15 k-points) to 35 s (bands at 60 k-points) on 16 vCPUs (Intel Xeon), summing to 88 s.", "Together these used 85 vCPU-minutes."]}}